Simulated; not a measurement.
{"formula": "RhAsP", "space_group": "P2_1/c", "property": "relaxed structure and formation energy", "method": {"name": "r²SCAN", "program": "dft", "known_error": "On compounds other than oxides and halides in our tests, it missed measured formation enthalpies by 0.06 eV per atom and volumes by 1.6% on average. Its competing phases and elements may have used any of our builds. Put on one zero, their energies agreed within 0.13 meV per atom in nine of ten, but about one magnetic run in fifty ended in another state."}, "notes": ["A learned potential took the relaxation's first steps, and DFT finished it. No distortion of lower symmetry was looked for, except any that an order of spins or orbitals brings, so the crystal may be unstable against one.", "The hull is built from a list of measured and predicted phases of these elements, in the same method. Most of those were relaxed by a learned potential and then loosely by DFT, which in a few left the potential's cell as it was.", "In our tests the cohesive energies of 22 transition metals missed by 0.4 eV per atom on average, and a compound carries its elements' errors in proportion.", "The formation energy is relative to fcc Rh, black As (not its usual form) and black P (measured enthalpies usually start from red P or else from white P, which lies higher)."], "caution": "Some of these results are doubtful; see the notes after them.", "structure": {"cell": {"a": 5.92, "b": 5.962, "c": 6.033, "beta": 113.78}, "sites": [["Rh", "4e", 0.2382, 0.0067, 0.2139], ["As", "4e", 0.1673, 0.6243, 0.3114], ["P", "4e", 0.3435, 0.1254, 0.6265]], "relaxed_in": "r²SCAN", "before_relaxation": {"source": "a guess, made by putting other elements into another crystal's structure, and relaxing or resizing it with learned potentials", "space_group": "P2_1/c", "cell": {"a": 5.937, "b": 5.956, "c": 6.011, "beta": 114}, "sites": [["Rh", "4e", 0.2376, 0.0055, 0.2152], ["As", "4e", 0.1667, 0.625, 0.3118], ["P", "4e", 0.3434, 0.1243, 0.63]]}}, "values": {"formation_energy_eV_per_atom": -0.611, "energy_above_hull_meV_per_atom": 43, "cohesive_energy_eV_per_atom": 4.51, "band_gap_eV": 0.23, "gap_is_direct": false, "least_direct_gap_eV": 0.43, "density_g_per_cm3": 7.12, "volume_Å3_per_atom": 16.24, "magnetic_order": "none", "dimensions_of_bonding": 3, "is_polar": false, "nearest_neighbours_Å": {"As–P": 2.34, "Rh–P": 2.4}, "neighbours": {"Rh": "3 P (2 at 2.40 and 1 at 2.42 Å), 3 As (1 at 2.42, 1 at 2.43 and 1 at 2.45 Å) and 1 Rh at 2.96 Å [RhP₃As₃ octahedron, angles 80 to 105°]", "As": "1 P at 2.34 Å and 3 Rh (1 at 2.42, 1 at 2.43 and 1 at 2.45 Å)", "P": "1 As at 2.34 Å and 3 Rh (2 at 2.40 and 1 at 2.42 Å)"}, "lowest_mixture_of_other_formulas": [{"formula": "RhAs2", "space_group": "P2_1/c", "share_of_atoms": 0.5, "formation_energy_eV_per_atom": -0.568, "structure_is_from": "the Materials Project"}, {"formula": "RhP2", "space_group": "P2_1/c", "share_of_atoms": 0.5, "formation_energy_eV_per_atom": -0.741, "structure_is_from": "the Materials Project"}], "energy_above_that_mixture_meV_per_atom": 43}, "notes_on_the_results": {"notes": ["With a gap as narrow as this crystal's, r²SCAN can put the wrong valley lowest, as it does in Ge.", "Through its 3 P, Rh shares an edge with 1 Rh, and corners with 4 Rh (Rh–P–Rh 121 to 122°). That count leaves out As.", "Another structure of this formula, one from Alexandria in space group P2_1, lies 31 meV per atom below the crystal. That structure has a formation energy of −0.642 eV per atom and 16.3 Å³ per atom, and is listed with 12 atoms in its primitive cell. On its own mesh of k-points, that structure's gap is 0.6 eV in r²SCAN (a full calculation, which looks between those k-points, may find it up to 1 eV narrower, or closed).", "The relaxed crystal is itself among the listed phases, one built by analogy with a form of RhSbAs.", "No moments survive from a start with parallel spins.", "The band gap is indirect, from the zone-boundary point k = (0.5, 0, 0) to a point near k = (0.01, 0, 0.13). The least direct gap lies at the zone-boundary point k = (0.5, 0, 0). Here k is in the reciprocal axes of the conventional cell.", "In r²SCAN, a gap as narrow as this crystal's is often half the real one, or less."]}, "run_times": {"relaxation_and_ground_state": ["The learned potential PET-MAD, first guess at the structure, which DFT may not use (12 atoms): 17 s on 4 vCPUs (AMD EPYC).", "r²SCAN single point, 2 runs (12 atoms): 14 s (48 k-points, spin-polarised) and 21 s (192 k-points) on 4 vCPUs (AMD EPYC).", "r²SCAN single point (12 atoms, 256 k-points): 12 s on 16 vCPUs (AMD EPYC).", "r²SCAN relaxation (12 atoms, 96 k-points, 6 steps): 12 s on 16 vCPUs (AMD EPYC).", "r²SCAN single point with band energies, 2 runs (12 atoms, 120 k-points): 8 s (bands at 55 k-points) and 12 s (bands at 201 k-points) on 16 vCPUs (AMD EPYC).", "r²SCAN single point with band energies (12 atoms, 120 k-points, bands at 19 k-points): 15 s on 4 vCPUs (AMD EPYC).", "Together these used 16 vCPU-minutes."]}}